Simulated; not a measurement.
{"formula": "ScPd3", "space_group": "P6_3/mmc", "property": "orbital make-up of the electronic states", "method": {"name": "r²SCAN, with Löwdin's projections of the states", "program": "our DFT code", "known_error": "In our tests on 61 crystals, our DFT code and VASP agreed within 0.05 eV on a centre and 1 point on a share nine times in ten, but another choice of orbitals often changes a share by 10 to 60% of itself, and typically moves a centre by 0.1 eV, or by 0.3 for an early metal's d and 0.7 for a metal's p."}, "notes": ["Our DFT code projects the states on free atoms' orbitals, made orthogonal by Löwdin's method, and our own script averages over energy, so counts and shares are approximate.", "A shell's centre is the mean energy of the middle 80% of its filled states, over all its element's atoms, and its marks are the means around their 10% and 90% points. Its count includes its share of the bonds, so a formally empty shell has one too.", "Energies are from the Fermi level, and states are counted down to −12 eV, or −17 for Sc 3d. A shell may have gaps between its marks, so its centre is a mean and needn't be a level. Weight in a distant band can pull a mark far out, and the centre too.", "Densities of states are of both spins, and are converged to about 5%, except beside narrow peaks and in dips. Those at the Fermi level are averaged over about 0.1 eV, so beside a steep edge they take in its tail.", "The d shell of Sc is wide enough to take in part of the neighbours' states, so its weight in the filled states and at the Fermi level can be too high."], "caution": "Some of these results are doubtful; see the notes after them.", "values": {"filled_shells": {"Sc 3d": {"electrons_per_atom": 1.7, "centre_eV": -2.61, "lower_mark_eV": -4.6, "upper_mark_eV": -0.5}, "Pd 4d": {"electrons_per_atom": 9.4, "centre_eV": -2.76, "lower_mark_eV": -4.4, "upper_mark_eV": -1.0}}, "states_at_the_fermi_level_per_eV_per_atom": 0.29, "mean_states_per_eV_per_atom_in_ranges_from_the_fermi_level": {"−1.5 to 0 eV": 1.1, "−0.3 to 0 eV": 0.43, "0 to 0.3 eV": 0.27, "0 to 1.5 eV": 0.28}, "shares_at_the_fermi_level_percent": {"Sc 3d": 29, "Pd 4d": 28, "the rest": 43}, "states_at_the_fermi_level_per_eV_per_atom_of_its_element": {"Sc 3d": 0.35, "Pd 4d": 0.11}}, "structure": {"cell": {"a": 5.675, "c": 4.53}, "sites": [["Sc", "2c", "1/3", "2/3", 0.25], ["Pd", "6h", 0.8341, 0.6682, 0.25]], "relaxed_in": "r²SCAN", "starting_structure": "a calculated one from the Alexandria database"}, "ground_state": {"method": "r²SCAN", "program": "our DFT code", "energy_above_hull_meV_per_atom": 20, "magnetic_order": "none"}, "notes_on_the_results": {"notes": ["Within 1.5 eV of the Fermi level the density of states, per eV and atom and averaged over about 0.1 eV, is highest (2.17) at −1.45 eV. Within 1.5 eV of the Fermi level it is lowest (0.20) at +0.45 eV.", "The rest of the states lies in shells that aren't named, such as most elements' outer s, or in no orbital, as between the atoms. At the Fermi level it is so large that the named shells are a poor description. Most metals' empty p shells aren't projected on, so their neighbours' counts and shares take in part of that weight.", "The remaining notes are on the crystal's structure and ground state.", "The crystal lies 20 meV per atom above another structure of this formula, a measured one (COD 1523568) in space group Pm-3m."]}, "run_times": {"this_property": ["Our DFT code, r²SCAN single point with density of states (8 atoms, 392 k-points, 2,940-point k-mesh for the density of states): 26 s on 4 vCPUs (AMD EPYC)."]}}